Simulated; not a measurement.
{"subject": "Segregation of Sb in place of Si to the coincidence interface of tetragonal MoSi2(110) with N-terminated wurtzite AlN(000-1)", "series": ["Guests in place of Si at the coincidence interface of tetragonal MoSi2(110) with N-terminated wurtzite AlN(000-1), in which the guest changes", "Sb in place of Si at the interfaces of MoSi2 (C11b), in which the other material or the faces that meet changes"], "method": "Plane-wave PAW r²SCAN, at a cutoff of 510 eV, with no spin–orbit coupling, zero-point energy or entropy. The periodic cell has 153 sites and one guest for every 0.71 nm² of the interface, 9.0 Å from its images. Its size is fixed, and its second interface, whose atoms are held, is 15.7 Å away across the MoSi2. The learned potential PET-MAD proposed forms at the interface from 84 starts. r²SCAN relaxed 9 of those forms, mostly the likeliest to be lowest. The perfect crystal, in a cell of 81 sites, was searched likewise. Throughout, the perfect crystal included, the guest replaces one Si atom. It may prefer another sort of site, which isn't compared here. A guest beside a vacancy wasn't tried, and a large one may lie lower there. Nor was it tried on the sites of the AlN or inside that, where it may lie lower. Relaxations ran to 0.015 eV/Å, looser than the program's default, on 6 k-points with a Gaussian smearing of 0.25 eV. Each energy is a single point on 30 k-points, at a smearing of 0.15 eV, with a search for lower electronic states, extrapolated to no smearing. In those the program solves a few k-points and interpolates to the rest, which isn't its default, and the search's trials take a coarser mesh. The other cells' meshes are about as dense. The other methods are such single points on r²SCAN's lowest structures, scaled to their own volume of MoSi2: PBEsol (480 eV, lengths × 0.9978) and RPBE (480 eV, lengths × 1.0101). Neighbours are an element's atoms up to 1.25 times as far as its nearest. A segregation energy is a form's energy less that of the guest's lowest form in the perfect crystal, so a negative one means that the interface binds it. The perfect crystal's lowest form was also relaxed in r²SCAN in a cell of 432 sites. That changes its lowest energy by -0.06 eV in r²SCAN, -0.06 eV in PBEsol and -0.06 eV in RPBE, and the segregation energies count from there. Whether the guest would dissolve or precipitate isn't tested.", "known_errors": "In our tests on 6 cases at interfaces, twice the area moved the lowest segregation energy by 0.04 eV on average (8% of the mean size, and at most 0.11 eV), and the change in the work of separation by 0.07 eV on average (8% of the mean size, and at most 0.18 eV). Harder searches on other potentials found a form over 0.05 eV lower, in the bulk or at the interface, in none of 20 random cases, and on the faces in 4 of 20. None of those tests had a compound wire or SiO2. In MoSi2 and WSi2 a defect's energy can converge slowly with the cell's size. So a weak binding's sign may differ at a lower coverage. ", "lab_check": "Too few measurements could be compared to pass or fail our segregation energies at interfaces. Against the only one, a loosely measured enthalpy at Al's interface with Al₂O₃, r²SCAN bound the guest too weakly, by 57% of the measured size.", "clean_interface": {"method": "r²SCAN", "surface_cells_of_wire_and_partner": [4, 9], "angle_between_their_shortest_lattice_vectors_deg": 0.1, "wire_strain_percent": 0, "partner_principal_strains_percent": [-2.8, -3.1], "wire_thickness_A": 15.7, "partner_thickness_A": 10.5, "wire_atoms_in_a_full_layer": 12, "wire_atoms_added_at_the_interface": 9, "wires_outer_layers": [{"atoms": 9, "spacing_from_the_partners_first_layer_A": 1.87}], "pairs_across_the_interface": {"Mo-Al": {"shortest_A": 3.15, "within_3.3_A": {"pairs_per_nm2": 9.9, "mean_A": 3.2}}, "Mo-N": {"shortest_A": 2.15, "within_2.7_A": {"pairs_per_nm2": 4.2, "mean_A": 2.19}}, "Si-Al": {"shortest_A": 2.7, "within_2.78_A": {"pairs_per_nm2": 2.8, "mean_A": 2.71}}, "Si-N": {"shortest_A": 1.78, "within_2.18_A": {"pairs_per_nm2": 8.5, "mean_A": 1.81}}}, "work_of_separation_J_m2": 4.96, "parted_face": "The faces keep the interface's own arrangement or number of atoms, so they aren't both perfect.", "work_of_adhesion_against_a_perfect_face_J_m2": 3.94, "work_of_parting_one_layer_within_the_wire_J_m2": 3.26, "found_by": "learned potentials' searches over translations and the number of the wire's formula units, with the lowest forms relaxed in r²SCAN. The orientation and termination were chosen, and the interface was kept sharp."}, "in_the_perfect_crystal": [{"form": "in place of Si", "r²SCAN": {"site_without_the_guest": {"neighbours": "9 Si at a mean 2.88 Å and 5 Mo at a mean 2.60 Å", "Voronoi_volume_A3": 13.4}, "guest_to_neighbours_A": {"Mo": [2.65, 2.67, 2.67, 2.67, 2.67], "Si": [2.69, 2.72, 2.72, 2.72, 2.72, 3.22, 3.22, 3.22, 3.22]}, "guest_Voronoi_volume_A3": 14.5, "largest_move_of_the_host_A": 0.11, "guest_Bader_charge_e": -0.04}}], "at_the_interface": [{"form": "in place of Si, 0.8 Å from the plane", "such_places_per_nm2": 1.41, "r²SCAN": {"site_without_the_guest": {"neighbours": "1 N at a mean 1.83 Å", "Voronoi_volume_A3": 15.5}, "guest_to_neighbours_A": {"N": [2.11], "Mo": [2.72, 2.73, 2.79], "Si": [2.79, 2.94, 3.0, 3.35, 3.43]}, "guest_Voronoi_volume_A3": 18.1, "largest_move_of_the_host_A": 0.27, "guest_Bader_charge_e": 0.2, "segregation_energy_eV": -1.16}}, {"form": "in place of Si, 0.9 Å from the plane", "such_places_per_nm2": 1.41, "r²SCAN": {"site_without_the_guest": {"neighbours": "1 N at a mean 1.83 Å", "Voronoi_volume_A3": 15.3}, "guest_to_neighbours_A": {"N": [2.1], "Mo": [2.72, 2.73, 2.82], "Si": [2.76, 2.94, 2.99, 3.39, 3.4]}, "guest_Voronoi_volume_A3": 18.0, "largest_move_of_the_host_A": 0.28, "guest_Bader_charge_e": 0.19, "segregation_energy_eV": -1.13}}, {"form": "in place of Si, 0.9 Å from the plane (the roomiest site)", "such_places_per_nm2": 1.41, "r²SCAN": {"site_without_the_guest": {"neighbours": "1 N at a mean 1.81 Å and 3 Si at a mean 2.68 Å", "Voronoi_volume_A3": 15.5}, "guest_to_neighbours_A": {"N": [2.12], "Si": [2.63, 2.89, 2.96], "Mo": [2.77, 2.78, 3.08, 3.42]}, "guest_Voronoi_volume_A3": 18.5, "largest_move_of_the_host_A": 0.42, "guest_Bader_charge_e": 0.3, "segregation_energy_eV": -1.08}}, {"form": "in place of Si, 0.9 Å from the plane", "such_places_per_nm2": 1.41, "r²SCAN": {"site_without_the_guest": {"neighbours": "1 N at a mean 1.81 Å and 3 Si at a mean 2.68 Å", "Voronoi_volume_A3": 15.4}, "guest_to_neighbours_A": {"N": [2.12], "Si": [2.62, 2.88, 2.99], "Mo": [2.76, 2.79, 3.06, 3.4]}, "guest_Voronoi_volume_A3": 18.5, "largest_move_of_the_host_A": 0.39, "guest_Bader_charge_e": 0.27, "segregation_energy_eV": -1.05}}, {"form": "in place of Si, 3.1 Å from the plane", "such_places_per_nm2": 1.41, "r²SCAN": {"site_without_the_guest": {"neighbours": "5 Si at a mean 2.63 Å and 4 Mo at a mean 2.61 Å", "Voronoi_volume_A3": 15.1}, "guest_off_that_site_A": 0.54, "guest_to_neighbours_A": {"Si": [2.59, 2.68, 2.73, 2.76, 3.03, 3.05, 3.18], "Mo": [2.68, 2.72, 2.78, 3.19]}, "guest_Voronoi_volume_A3": 17.4, "largest_move_of_the_host_A": 0.23, "guest_Bader_charge_e": -0.03, "segregation_energy_eV": -1.04}}, {"form": "in place of Si, 3.1 Å from the plane", "such_places_per_nm2": 1.41, "r²SCAN": {"site_without_the_guest": {"neighbours": "5 Si at a mean 2.62 Å and 4 Mo at a mean 2.62 Å", "Voronoi_volume_A3": 14.9}, "guest_off_that_site_A": 0.48, "guest_to_neighbours_A": {"Si": [2.58, 2.67, 2.71, 2.76, 3.02, 3.11, 3.14], "Mo": [2.66, 2.71, 2.78, 3.14]}, "guest_Voronoi_volume_A3": 17.2, "largest_move_of_the_host_A": 0.22, "guest_Bader_charge_e": -0.02, "segregation_energy_eV": -0.95}}, {"form": "in place of Si, 3.3 Å from the plane (the tightest site)", "such_places_per_nm2": 1.41, "r²SCAN": {"site_without_the_guest": {"neighbours": "5 Mo at a mean 2.56 Å and 6 Si at a mean 2.72 Å", "Voronoi_volume_A3": 13.2}, "guest_to_neighbours_A": {"Mo": [2.5, 2.59, 2.6, 2.63, 2.8], "Si": [2.65, 2.67, 2.71, 2.83, 2.89, 3.07, 3.25]}, "guest_Voronoi_volume_A3": 14.5, "largest_move_of_the_host_A": 0.13, "guest_Bader_charge_e": 0.0, "segregation_energy_eV": 0.35}}], "lowest_form": {"segregation_energy_eV": {"r²SCAN": -1.16, "PBEsol": -1.09, "RPBE": -1.09}, "agreement": "The methods agree on the sign. In r²SCAN, PBEsol and RPBE the interface binds the guest. They span 0.07 eV, or 6% of the largest."}, "cohesion": {"method": "The cell is parted between its two materials by 13 Å of vacuum, with a dipole correction, and relaxed. The change in the work of separation is the guest's energy on the faces less that in its lowest form at the interface (Rice and Wang's measure), so a positive one strengthens it and a negative one embrittles it. This is ideal brittle parting, with no plasticity, and it matters only as far as the guest gathers there. r²SCAN relaxed 10 of the potential's forms on the faces. The two materials stay joined at the cell's second interface.", "lab_check": "This sort missed its lab check, of the sign of a guest's effect on adhesion. With the guest in the lowest form that counted on either face, r²SCAN (in some cases r²SCAN+rVV10) had the right sign in 12 of 13 cases where it lowers a measured adhesion, and in 6 of 11 where it raises one (3 of 11 before we found values on oxides' faces unsound, and stopped counting them). With the guest kept on the wire's face those were 9 of 13 and 9 of 11. Most of the measurements are loose, and a bare face can be far more reactive than a real one.", "doubts": ["Some of these results are doubtful; see the notes after them."], "with_the_guest_on_the_face_of_the_wire": {"form": "in the outermost plane of the face of MoSi2, with one Si site left empty 2.1 Å away", "r²SCAN": {"site_without_the_guest": {"neighbours": "3 Si at a mean 2.49 Å and 3 Mo at a mean 2.73 Å"}, "guest_off_that_site_A": 2.07, "guest_to_neighbours_A": {"Mo": [2.76, 2.8, 2.89], "Si": [2.97, 3.35, 3.42]}, "largest_move_of_the_host_A": 1.33, "guest_Bader_charge_e": -0.24, "change_in_work_function_eV": 0.15, "segregation_energy_eV": -3.2}, "change_in_work_of_separation_eV_per_guest": {"r²SCAN": -2.04, "PBEsol": -1.96, "RPBE": -1.92}}, "with_the_guest_on_the_face_of_the_other_material": {"form": "1.4 Å beyond the outermost plane of the face of AlN, with one Si site left empty on the other face", "r²SCAN": {"site_without_the_guest": {"neighbours": "3 Si at a mean 2.68 Å and 3 Mo at a mean 2.53 Å"}, "guest_to_neighbours_A": {"N": [2.1, 2.12, 2.12], "Al": [2.79, 2.79, 2.81]}, "largest_move_of_the_host_A": 0.48, "guest_Bader_charge_e": 1.61, "change_in_work_function_eV": -1.17}}, "notes_on_the_results": {"doubts": ["A form that counts on the faces moves three or more of the host's atoms by over 0.6 Å in this narrow cell, so its energy may depend on the coverage. ", "In r²SCAN, PBEsol and RPBE, on the faces, the cell without the guest is magnetic, and the guest can change its moments.", "The clean MoSi2 parts more easily within itself, so this isn't where the joint would break, and its own atoms may also gain by staying on the other face.", "So its faces are metastable, and the value of a guest that disturbs them is unsure by up to about 1.1 eV."]}}, "structure": {"about": "The lowest form at the interface, relaxed in r²SCAN, in Å, from the guest outwards. The interface is normal to z.", "cell": [[9.035, 0.0, 0.0], [4.496, 7.837, 0.0], [1.153, 0.649, 26.192]], "atoms": "Sb 0.00 0.00 0.00; N -0.31 0.36 2.06; Mo 0.81 1.07 -2.37; Mo 1.15 -2.47 -0.24; Si -1.52 -0.25 -2.32; Mo 2.71 0.58 -0.25; Si 0.75 -1.48 -2.43; Al -0.30 -1.41 2.59; Si -1.37 -2.66 0.16; Al 1.20 1.25 2.58; N 1.19 -2.26 1.97; N 2.67 0.39 1.97; Al -1.84 1.25 2.50; Si 1.65 2.91 0.11; Si -1.43 2.27 -2.14; N -1.82 -2.26 1.85; N 1.17 2.99 1.85; N -3.33 0.36 1.81; Si -2.28 3.06 0.03; Si -3.82 0.64 0.12; Al 2.65 -1.35 2.53; N -1.82 2.97 1.79; Mo -1.41 -2.85 -2.29; Si 3.14 -0.41 -2.43; Si 0.79 3.68 -2.00; Al -3.34 -1.39 2.44; Si 3.01 2.36 -2.31; Mo -3.75 0.98 -2.30; Si -3.65 -1.62 -2.14; Si -0.33 0.39 -4.54; Al -0.34 3.88 2.42; N -0.33 -1.38 4.45; N 1.18 1.26 4.45; N -1.84 1.24 4.38; Mo 1.94 -0.95 -4.54; Al 4.16 1.23 2.56; Al -0.33 0.38 5.04; Si -0.34 -2.25 -4.54; Mo 4.20 2.95 -0.12; Si 1.92 1.69 -4.54; Mo -2.58 -0.94 -4.54; Al 2.69 3.83 2.57; N 2.70 -1.37 4.41; Mo -0.34 2.99 -4.50; Si -2.60 1.68 -4.50; N 4.20 2.96 2.05; N -4.87 -2.21 1.75; N -3.33 -1.38 4.33; Al 1.20 -2.25 5.04; Si -5.39 -1.78 0.04; Al 2.69 0.37 5.08; N -0.33 3.86 4.33; Al -1.84 -2.24 5.06; Al 1.16 2.99 5.08; Al -3.34 0.35 5.04; Si 1.96 -3.55 -4.52; Al -1.82 2.98 5.02; Si 4.21 0.38 -4.54; N 4.20 1.22 4.43; Si -2.57 -3.55 -4.48; N 2.66 3.86 4.43; Mo 4.19 2.99 -4.52; Si 5.35 3.62 -2.30; Mo 0.80 1.02 -6.77; N -0.32 0.37 6.92; Si -1.47 -0.29 -6.78; Si -4.82 -2.27 -4.49; Mo -5.92 -2.94 -2.22; Si 0.81 -1.59 -6.80; Al 4.19 2.97 5.04; Si -1.44 2.34 -6.76; Al -4.83 -2.24 5.03; Al 5.70 3.85 2.54; N 1.20 -2.24 6.90; Si 3.06 -0.29 -6.80; N 2.69 0.37 6.96; Mo -1.45 -2.90 -6.77; N -1.84 -2.24 6.93; N 1.17 2.98 6.96; Al -0.31 -1.37 7.54; N -3.33 0.35 6.92; Si 0.78 3.63 -6.76; N -1.81 2.98 6.89; Mo -3.72 1.03 -6.77; Si 3.06 2.34 -6.78; Al 1.18 1.24 7.62; Al -1.82 1.24 7.54; Si -3.70 -1.58 -6.77; Al 2.70 -1.38 7.58; N 5.71 3.84 4.42; Al -3.33 -1.38 7.59; Al -0.33 3.86 7.59; N 4.18 2.97 6.92; N -4.82 -2.25 6.91; Al 4.20 1.24 7.59; Al 2.68 3.85 7.59; Si -0.32 0.38 -9.04; Mo 1.93 -0.93 -9.01; Si -0.34 -2.25 -9.04; Si 5.30 3.63 -6.78; Si 1.92 1.67 -9.05; Mo -2.58 -0.93 -9.02; Mo -5.97 -2.89 -6.76; Mo -0.34 2.98 -9.00; N -0.29 -1.38 9.40; Si -2.60 1.67 -9.03; N -1.82 1.26 9.40; N 1.17 1.23 9.51; Si 1.95 -3.54 -9.02; N 2.70 -1.40 9.46; Si 4.20 0.38 -9.04; Si -2.57 -3.54 -9.03; Al -0.37 0.34 10.13; N -3.33 -1.38 9.48; Al 5.70 3.85 7.49; N -0.35 3.86 9.47; Al 1.18 -2.28 10.06; Mo 4.18 2.98 -9.03; N 4.22 1.24 9.47; Si -4.85 -2.24 -9.02; Al -1.79 -2.20 10.13; Al 2.71 0.36 10.17; N 2.70 3.87 9.47; Al -3.28 0.37 10.13; Al -1.87 2.98 10.07; Al 1.18 3.00 10.18; Mo 0.80 1.03 -11.26; Al 4.23 3.00 10.11; Si -1.47 -0.29 -11.32; Si 0.81 -1.58 -11.29; Al -4.83 -2.24 10.18; N 5.70 3.85 9.35; Si -1.46 2.33 -11.29; Si 3.05 -0.28 -11.29; Mo -1.45 -2.89 -11.28; Si 0.78 3.63 -11.28; Mo -3.72 1.03 -11.28; Si -3.70 -1.58 -11.29; Si 3.07 2.34 -11.35; Si 0.82 1.02 12.64; Si 0.83 -1.58 12.63; Mo -1.44 -0.29 12.68; Si -1.43 2.32 12.63; Si 5.29 3.63 -11.29; Mo -5.97 -2.90 -11.21; Si -1.42 -2.90 12.65; Si 3.03 2.30 12.58; Mo 3.09 -0.30 12.78; Mo 0.81 3.64 12.79; Si -3.74 -1.62 12.74; Si 3.12 -2.88 12.75; Si 5.33 1.03 12.65; Mo 5.34 3.64 12.64"}, "run_times": ["relaxations with the learned potential PET-MAD, which propose the guest's sites, 3 runs (81 to 153 atoms): 55 to 1,092 s each on 16 vCPUs (AMD EPYC).", "r²SCAN relaxation, 14 runs (81 to 153 atoms): 67 to 412 s each on 8 vCPUs (AMD EPYC, AMD EPYC 9755, Intel Xeon, Intel Xeon 6975P-C).", "r²SCAN single point, with a search for lower electronic states, in the DFT code, 4 runs (81 atoms): 229 to 360 s each on 8 vCPUs (AMD EPYC).", "PBEsol stresses of the perfect crystal, for its lattice, in the DFT code (3 atoms): 20 s on 16 vCPUs (AMD EPYC).", "PBEsol single point, with a search for lower electronic states, in the DFT code, 4 runs (81 atoms): 78 to 279 s each on 8 vCPUs (AMD EPYC).", "RPBE stresses of the perfect crystal, for its lattice, in the DFT code (3 atoms): 19 s on 16 vCPUs (AMD EPYC).", "RPBE single point, with a search for lower electronic states, in the DFT code, 4 runs (81 atoms): 99 to 208 s each on 8 vCPUs (AMD EPYC).", "r²SCAN single point, with a search for lower electronic states, in the DFT code, 2 runs (153 atoms): 41 to 153 s each on one H200.", "r²SCAN single point, with a search for lower electronic states, in the DFT code, 7 runs (153 atoms): 496 to 1,314 s each on 16 vCPUs (AMD EPYC, AMD EPYC 9755).", "PBEsol single point, with a search for lower electronic states, in the DFT code, 5 runs (153 to 432 atoms): 20 to 68 s each on one H100.", "PBEsol single point, with a search for lower electronic states, in the DFT code, 2 runs (153 atoms): 19 to 56 s each on one H200.", "RPBE single point, with a search for lower electronic states, in the DFT code, 5 runs (153 to 432 atoms): 22 to 75 s each on one H100.", "RPBE single point, with a search for lower electronic states, in the DFT code, 2 runs (153 atoms): 20 to 67 s each on one H200.", "r²SCAN relaxation (153 atoms): 31 s on one H200.", "r²SCAN relaxation, 3 runs (153 atoms): 468 to 2,145 s each on 16 vCPUs (AMD EPYC).", "r²SCAN relaxation, 15 runs (153 to 432 atoms): 17 to 73 s each on one H100.", "r²SCAN single point, with a search for lower electronic states, in the DFT code, 4 runs (153 to 432 atoms): 45 to 176 s each on one H100.", "rev-vdW-DF2 stresses of the perfect crystal, for its lattice, in the DFT code (3 atoms): 36 s on 16 vCPUs (Intel Xeon).", "rev-vdW-DF2 single point, with a search for lower electronic states, in the DFT code, 2 runs (81 atoms): 112 to 117 s each on 8 vCPUs (AMD EPYC).", "rev-vdW-DF2 single point, with a search for lower electronic states, in the DFT code, 2 runs (432 atoms): 22 to 34 s each on one H100."]}